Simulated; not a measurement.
{"formula": "RaSrSi", "space_group": "Pnma", "property": "electric field gradients and quadrupole couplings", "method": {"name": "r²SCAN", "program": "dft", "known_error": "In our tests on 74 crystals, 83 quadrupole couplings of various elements lay typically 10% from the measured ones, and within 25% four times in five, though small ones can be far off."}, "notes": ["The gradients are for atoms at rest. Vzz is the tensor's principal value of largest size. A coupling is the size of eQVzz/h, for the isotope's tabulated quadrupole moment Q (Stone, IAEA, INDC(NDS)-0833, 2021).", "We haven't compared a gradient at Ra with measurement, so the known error doesn't cover it.", "The values leave out spin–orbit coupling.", "The remaining notes are on the crystal's structure and ground state.", "Nearly all the compounds of Ra from which the hull is built are copies of like elements' compounds, so a missing competing phase is likelier than usual."], "caution": "Some of these results are doubtful; see the notes after them.", "structure": {"cell": {"a": 8.862, "b": 5.316, "c": 9.661}, "sites": [["Ra", "4c", 0.0303, 0.25, 0.1744], ["Sr", "4c", 0.1424, 0.25, 0.5773], ["Si", "4c", 0.2757, 0.25, 0.8936]], "relaxed_in": "r²SCAN", "starting_structure": "a guess, made by putting other elements into another crystal's structure, with its cell estimated from like compounds, by learned potentials and a fit to DFT's volumes"}, "values": {"sites": {"Ra": {"Vzz_1e21_V_per_m2": 16.1, "asymmetry": 0.44}, "Sr": {"Vzz_1e21_V_per_m2": 1.37, "asymmetry": 0.12, "Vzz_axis": "along a (towards a neighbouring Si)", "isotope": "87Sr", "quadrupole_coupling_size_MHz": 10.1, "highest_NQR_line_MHz": 1.68}, "Si": {"Vzz_1e21_V_per_m2": -0.22, "asymmetry": 0.83}}}, "ground_state": {"method": "r²SCAN", "program": "dft", "energy_above_hull_meV_per_atom": 0, "magnetic_order": "none"}, "notes_on_the_results": {"notes": ["Among the atoms of Sr, Vzz lies along 2 different directions.", "Where the asymmetry is near 1, Vzz's sign and axis say little.", "The remaining notes are on the crystal's structure and ground state.", "In r²SCAN, a gap as narrow as this crystal's is often half the real one, or less."]}, "run_times": {"this_property": ["r²SCAN single point with electric field gradients (12 atoms, 90 k-points): 56 s on 4 vCPUs (Intel Xeon)."]}}